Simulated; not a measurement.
{"formula": "Tl2SiS3", "space_group": "P-1", "property": "point defect", "of": {"defect": "F on S's site", "site": ["S", "2i", 0.2996, 0.7474, 0.5977]}, "method": {"name": "r²SCAN+rVV10 supercell at one k-point, searched from several starting structures in PBEsol, corrected for its size, and set against HSE06's band edges", "program": "VASP 6.6.1, with our DFT code for the band edges and the permittivity, and pydefect 0.10.1 for the correction"}, "notes": ["Charges from +1 to −1 were calculated, in a supercell of 48 atoms whose images lie 10.7 Å apart. There, at one mean-value k-point, away from Γ, VASP relaxed 13 defect structures with PBEsol, and then, with r²SCAN+rVV10, the best at each charge that the defect held. A relaxation stops, often at its first step in the second functional, once it is predicted to gain under 4 meV more in the first or 8 meV in the second, and that gain is counted. One that runs out of steps may have up to 50 meV left. The size correction (after Kumagai and Oba) uses a static permittivity of 12 to 22 by axis. Of three sites it is on the one that is lowest at a charge of +1, by 0.04 and 0.81 eV in PBEsol. Its other charges were started only there, and on another site its levels may differ.", "Only the nearest neighbours are listed, so longer bonds may be left out. In such a compound of Tl, HSE06's gap may be too wide as well as too narrow, and the levels' depths err with it. The edges' error also passes into the formation energies of charged states, and of those with a shallow or localised carrier.", "The remaining notes are on the crystal's structure and ground state.", "The gap in r²SCAN+rVV10 is typically 20 to 30% too narrow, by our tests.", "With spin–orbit coupling a gap in r²SCAN+rVV10 is usually too narrow, so it needn't be nearer the real one than the gap without."], "caution": "The crystal's structure or ground state is in some doubt; see the notes after the results.", "values": {"host_band_gap_eV": 2.64, "stable_charges": [1, -1], "transition_levels": [{"charges": "+1/-1", "above_valence_band_eV": 2.15, "below_conduction_band_eV": 0.49}], "formation_energy_with_fermi_level_at_valence_band_top_eV": {"+1": -0.92, "-1": 3.38}, "formation_energy_with_fermi_level_in_mid_gap_eV": 0.4, "growth_for_these_energies": {"favours_the_defect": "most", "chemical_potentials_from_elements_at_0_K_eV": {"F": -4.31, "S": -1.33}, "in_equilibrium_with": ["elemental Si", "solid Tl₄SiS₄ from the Materials Project", "solid Tl₂SiF₆ from the Materials Project"]}}, "structure": {"cell": {"a": 6.549, "b": 6.681, "c": 8.328, "alpha": 68.2, "beta": 90.86, "gamma": 68.52}, "sites": [["Tl", "2i", 0.0592, 0.1115, 0.1713], ["Tl", "2i", 0.3112, 0.2574, 0.6098], ["Si", "2i", 0.4538, 0.4318, 0.1789], ["S", "2i", 0.1277, 0.5076, 0.2269], ["S", "2i", 0.2996, 0.7474, 0.5977], ["S", "2i", 0.479, 0.7511, 0.9962]], "relaxed_in": "r²SCAN+rVV10", "starting_structure": "a calculated one from the Materials Project"}, "ground_state": {"method": "r²SCAN+rVV10", "program": "our DFT code", "energy_above_hull_meV_per_atom": 0, "magnetic_order": "none"}, "notes_on_the_results": {"notes": ["Aligned by the mean electrostatic potential, HSE06's valence-band top lies 0.21 eV below r²SCAN+rVV10's, and its conduction-band bottom 0.18 eV above r²SCAN+rVV10's, whose gap is 2.25 eV with the supercell's settings. These values leave out spin–orbit coupling, which narrows the ground state's gap by 0.13 eV. Unless it is said below, a deep level stays put while those edges move, so its depth changes by that edge's shift.", "The level (+1/−1) takes more than one electron at once (negative U), and there the charge 0 lies 0.47 eV higher by a hydrogen-like estimate.", "At a charge of +1, it has 1 Si at 1.63 Å, where S had 1 Si at 2.08 Å, and lies 0.6 Å off the site. At a charge of −1, it has 1 Si at 1.71 Å, where S had 1 Si at 2.08 Å, and lies 1.1 Å off the site.", "F₂ is taken as no richer than at 1000 K and 1 bar, and all else is at 0 K. With the Fermi level less than 0.92 eV above the valence-band top its energy is below zero, so it would form until it had pushed the Fermi level back.", "The remaining notes are on the crystal's structure and ground state.", "Learned potentials relaxed some other structures of this formula and put them higher, and DFT didn't calculate them, so one may still be lower."], "on_the_method": {"known_error": "Twenty donors' levels were 0.15 eV from measured ones on average, but the seven deeper than 0.1 eV were 0.4 off and the worst 1.4; formation energies were 0.5 eV off for Schottky and Frenkel pairs, nearly all in halides, and a like calculation of neutral oxygen vacancies was 0.8 eV off."}}, "run_times": {"this_property": ["Our DFT code, r²SCAN single point (12 atoms, 36 k-points): 9 s on 4 vCPUs (AMD EPYC).", "Our DFT code, r²SCAN single point (12 atoms, 120 k-points): 8 s on 16 vCPUs (AMD EPYC).", "Our DFT code, r²SCAN single point with band energies, 2 runs (12 atoms, 36 k-points): 6 s (bands at 53 k-points) and 10 s (bands at 102 k-points) on 16 vCPUs (AMD EPYC).", "Our DFT code, r²SCAN single point with band energies, 2 runs (12 atoms, 36 k-points): 12 s (bands at 15 k-points) and 16 s (bands at 30 k-points) on 4 vCPUs (AMD EPYC).", "Our DFT code, HSE06 single point with band energies (12 atoms, 36 k-points, bands at 4 k-points): 2.4 min on 16 vCPUs (AMD EPYC).", "Our DFT code, r²SCAN single point with band energies (12 atoms, 60 k-points, bands at 4 k-points): 11 s on 4 vCPUs (AMD EPYC).", "Our DFT code, r²SCAN DFPT Γ-point phonons, permittivity and Born charges with their ground state (12 atoms, 48 k-points, further k-points of its own for the field's response): 44 s on 16 vCPUs (AMD EPYC).", "Our DFT code, r²SCAN DFPT Γ-point phonons with their ground state (12 atoms, 210 k-points): 83 s on 16 vCPUs (AMD EPYC).", "pydefect, finite-size charge corrections, 12 runs: 2 to 3 s each on 4 vCPUs (AMD EPYC), summing to 31 s.", "Its runs, timed or not, include those on the perfect crystal, and any on an element, but not those behind its hull of competing phases."]}}